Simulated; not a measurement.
{"formula": "Ba2NbF8", "space_group": "Cm", "property": "lattice thermal conductivity", "of": {"temperature_K": 300}, "method": {"name": "harmonic phonons by finite displacements in r²SCAN", "program": "Our DFT code for the forces and phonopy 4.13 for the interpolation, with our own scripts for the force constants and sums", "known_error": "In our tests of r²SCAN, 11 of 136 crystals with a measured structure had an imaginary mode, and in 7 crystals whose lowest mode was at 20i to 73i cm⁻¹, VASP's lay within 9 cm⁻¹ of it."}, "notes": ["Its magnetic state has less symmetry than its space group, as has any distortion that comes with it, which can split modes, and where it makes two kinds of one named point, the softer is listed.", "Wavevectors q are in the reciprocal axes of the conventional cell.", "The remaining notes are on the crystal's structure and ground state.", "r²SCAN can choose the wrong magnetic order, or give one to a crystal that really has none."], "caution": "The crystal's structure or ground state is in some doubt; see the notes after the results.", "values": {"conductivity_W_per_m_K": null}, "structure": {"cell": {"a": 6.383, "b": 15.498, "c": 4.175, "beta": 124.74}, "sites": [["Ba", "4b", 0, 0.165, 0], ["Nb", "2a", 0.4882, 0, 0.0514], ["F", "2a", 0.1749, 0, 0.0623], ["F", "2a", 0.6073, 0, 0.6645], ["F", "4b", 0.2689, 0.4139, 0.3122], ["F", "4b", 0.2888, 0.1034, 0.7391], ["F", "4b", 0.5002, 0.2312, 0.4941]], "relaxed_in": "r²SCAN", "starting_structure": "a calculated one from the Alexandria database"}, "ground_state": {"method": "r²SCAN", "program": "our DFT code", "energy_above_hull_meV_per_atom": 55, "magnetic_order": "antiferromagnetic"}, "notes_on_the_results": {"notes": ["No conductivity was calculated, since the Boltzmann equation needs every phonon to be real.", "There are imaginary modes at 2 of the 8 wavevectors that were calculated. The lowest calculated mode is 19i cm⁻¹ at q = (1/2, 1/2, 1/2). It has 53% of its kinetic energy on F and 45% on Ba. F moves furthest. So the crystal would probably distort at 0 K, unless zero-point motion prevents it. Heat can make such a structure stable, which harmonic phonons can't show. The interpolation between the waves goes down to 31i cm⁻¹, which may be its own error.", "The remaining notes are on the crystal's structure and ground state.", "Without a U, the gap in r²SCAN of a compound with moments on an open d shell can be several times too narrow."]}, "run_times": {"this_property": ["Our DFT code, r²SCAN single point, 298 runs (spin-polarised): from 37 s (22 atoms, 192 k-points) to 3.8 min (44 atoms, 96 k-points) on 16 vCPUs (AMD EPYC), summing to 11 h.", "Our DFT code, PBEsol+U single point, 3 runs (22 atoms, spin-polarised): from 12 s (36 k-points) to 25 s (112 k-points) on 16 vCPUs (AMD EPYC), summing to 55 s.", "Our DFT code, PBEsol+U single point, 2 runs (22 atoms, 16 k-points, spin-polarised, light settings): 11 to 14 s each on 4 vCPUs (AMD EPYC).", "Our DFT code, PBEsol+U search for the lowest filling of the orbitals, 2 runs (22 atoms, 12 k-points, spin-polarised, light settings): 12 to 54 s each on 4 vCPUs (AMD EPYC).", "Our DFT code, PBEsol+U relaxation (22 atoms, 36 k-points, spin-polarised, 6 steps): 21 s on 16 vCPUs (AMD EPYC).", "Our DFT code, PBEsol+U single point with band energies, 2 runs (22 atoms, 112 k-points, spin-polarised): 39 s (bands at 113 k-points) and 40 s (bands at 52 k-points) on 16 vCPUs (AMD EPYC).", "Our DFT code, PBEsol+U DFPT permittivity and Born charges with their ground state (22 atoms, 56 k-points, further k-points of its own for the field's response, spin-polarised): 48 s on 16 vCPUs (AMD EPYC).", "phonopy, phonon spectrum and thermal properties from given force constants (11 atoms): 14 s on 4 vCPUs (Intel Xeon).", "phonopy, phonon density of states from given force constants (11 atoms): 6 s on 4 vCPUs (Intel Xeon).", "Together these used 177 vCPU-hours."]}}